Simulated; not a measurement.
{"material": "amorphous LaAlO₃", "defect": "Sn in place of Al", "method": "These results are calculated by density functional theory, in the hybrid HSE06 unless a key names another functional. The film is modelled by 6 periodic cells, with no surface, which were chosen from 8 for a low energy and a wide gap. First the learned potential PET-MAD-S 1.6 quenched them from the melt at about 60 K/ps, with springs to keep hot anions from pairing. r²SCAN then aged each by keeping whichever of over 100 local disturbances lowered it, and r²SCAN+rVV10 relaxed it to zero stress. Plain r²SCAN then relaxed its atoms once more. Each site is a random Al atom of a cell. The film only relaxes about the defect, and isn't melted or annealed with it, so an impurity that was there during growth may be bonded otherwise. Our plane-wave PAW DFT code relaxed each charge at fixed volume and spin, first in r²SCAN (500 eV) from distorted starts and from the neighbouring charges' structures, and then in HSE06 (450 eV) from the best of those, at the k-point (¼, ¼, ¼), with Γ too for the band edges. Spin–orbit coupling and zero-point motion are left out. Charged cells have Kumagai and Oba's correction, and vertical levels that of Gake et al., both in our own code, with the film's dielectric constants from perturbation theory in r²SCAN, at Γ in one to three of its cells.", "known_error": "In our tests, mostly on vacancies, H and main-group guests in oxides and nitrides, a site's thermodynamic level in HSE06 moved by 0.05 eV in VASP at the same structures (root mean square), by 0.2 in a cell four times as large, and by 0.2 with 60% more starts, which moved a mean of six sites by 0.1. Most hardly moved, and a few by 1 eV or more. Those starts moved HSE06's vertical levels by 0.4 eV, and formation energies in both HSE06 and r²SCAN by 0.2, apart from two sites in Si₃N₄. Where we compared them, HSE06's gaps of such cells lay from about 1.5 eV under measured ones (SiO₂ and AlN) to about 1 over (Nb₂O₅), so whether a level near an edge is in a real film's gap isn't settled.", "check_against_measurements": "In HSE06, eleven vertical levels in amorphous oxides were 0.9 eV from measured absorption, photoemission and detrapping energies (root mean square), which misses our bar of 0.6, though an absorption also has the attraction that these leave out. The error in a change was 1.2 eV, against 2.1 for predicting none. HSE06's thermodynamic levels in two silicate glasses failed against redox potentials in melts: under 80% of pairs were in order, and changes were worse than predicting none. A melt compensates each charge and these cells don't, and the errors follow the defect's charge, by about 1 eV for each unit.", "definitions": "A level is the Fermi level at which two relaxed charges are equal in energy, whatever barrier lies between them. A vertical level keeps the atoms of its first charge, and has no attraction between electron and hole. Each method's edges are its own highest filled and lowest empty levels of the same cell with nothing added. They can be tail states, and they and the film's own traps can lie on the miscoordinated atoms that a fast quench leaves. U is the level at which a charge gains an electron less that at which it loses one. It is given only at sites where every carrier is on or beside the defect, and the spin on the Sn changes in both steps with no bond between anions made or broken, so its mean needn't be the difference of the mean levels. A carrier counts as spread if under about half of it lies in a sphere of 15 atoms' volume. So small a cell can't hold a shallow, hydrogen-like state. A state with no unpaired electron is spin-restricted. Each method has its own state of each charge, which is the lowest that it found, except that one with a spread carrier has to be 0.7 eV lower to count, and one with a carrier trapped elsewhere 0.5 eV. Charges that weren't tried can be lower, as the film itself can trap further carriers. A bond is any contact within 0.45 Å of the covalent radii's sum that no third atom bridges at over 80°. Formation energies have the Fermi level at the method's own valence edge, and exchange atoms with grey Sn and fcc Al. They leave out what the glass itself gained, where undoing the defect shows a gain. If the Sn held all the change, its formal valence would be the charge plus 3. An atom's spin or share is that in its Voronoi cell.", "charges_tried": ["+1", "0", "−1"], "site": "1 of 6", "place_angstrom": [9.84, 9.94, 7.42], "bonds_of_the_Al_that_was_there_in_r2scan": "O at 1.72, O at 1.75, O at 1.75, O at 1.80 Å", "the_host_cells_atoms_by_number_of_bonds_in_r2scan": {"Al": {"4": 18, "5": 3}, "La": {"6": 6, "7": 9, "8": 5, "9": 1}, "O": {"3": 19, "4": 42, "5": 2}}, "structure_before_relaxing_made_from_the_r2scan_host": {"lattice_angstrom": [[11.308, -0.097, 0.206], [-0.097, 11.416, 0.007], [0.204, 0.007, 11.607]], "positions_angstrom": {"Al1": [1.47, 2.74, 6.25], "Al2": [2.61, 8.55, 4.9], "Al3": [5.11, 5.37, 9.05], "Al4": [10.72, 0.56, 5.37], "Al5": [3.9, 3.0, 1.41], "Al6": [2.59, 4.5, 3.79], "Al7": [10.85, 7.65, 5.43], "Al8": [9.4, 4.23, 0.49], "Al9": [3.88, 0.74, 11.05], "Al10": [4.68, 2.21, 4.29], "Al11": [1.26, 10.45, 0.66], "Al12": [3.54, 9.13, 10.35], "Al13": [1.08, 6.88, 10.67], "Al14": [7.06, 7.38, 7.76], "Al15": [10.46, 9.15, 10.4], "Al16": [0.74, 9.8, 3.15], "Al17": [0.61, 4.41, 1.35], "Al18": [4.67, 7.02, 3.39], "Al19": [3.34, 0.16, 5.91], "Al20": [7.64, 9.97, 2.11], "La21": [6.93, 4.98, 2.39], "La22": [7.05, 3.17, 10.75], "La23": [7.0, 4.27, 6.32], "La24": [4.63, 10.68, 2.52], "La25": [1.61, 1.46, 2.86], "La26": [2.09, 5.69, 7.29], "La27": [3.55, 5.96, 0.56], "La28": [10.14, 7.19, 1.77], "La29": [7.06, 10.79, 10.01], "La30": [7.03, 7.64, 11.42], "La31": [4.37, 8.85, 7.37], "La32": [9.77, 5.81, 8.59], "La33": [1.37, 3.31, 9.9], "La34": [1.24, 11.2, 8.58], "La35": [10.24, 0.76, 11.65], "La36": [6.98, 11.3, 6.13], "La37": [7.73, 7.98, 4.71], "La38": [4.73, 2.14, 8.08], "La39": [10.33, 4.53, 4.85], "La40": [9.42, 1.89, 8.11], "La41": [8.16, 1.67, 3.16], "O42": [8.83, -0.09, 1.9], "O43": [5.46, 1.11, 10.31], "O44": [1.05, 4.07, 3.05], "O45": [3.28, 5.95, 3.18], "O46": [8.37, 1.33, 10.23], "O47": [6.22, 4.05, 8.69], "O48": [2.42, 3.74, 0.78], "O49": [3.03, 7.37, 6.08], "O50": [0.83, 0.72, 0.96], "O51": [9.27, 3.98, 6.99], "O52": [4.03, 8.61, 3.82], "O53": [9.3, 4.18, 10.26], "O54": [8.14, 8.28, 2.21], "O55": [8.94, 9.78, 10.97], "O56": [5.25, 9.03, 9.96], "O57": [11.01, 3.25, 0.4], "O58": [10.76, 9.21, 8.68], "O59": [0.01, 11.2, 3.86], "O60": [0.2, 9.25, 1.59], "O61": [5.29, 3.91, 0.98], "O62": [2.28, 4.11, 5.46], "O63": [8.03, 6.43, 6.65], "O64": [5.95, 1.5, 3.35], "O65": [5.06, 2.96, 5.77], "O66": [0.86, 5.82, 9.3], "O67": [6.89, 10.2, 3.76], "O68": [5.47, 5.98, 10.64], "O69": [3.55, 4.52, 8.88], "O70": [0.3, 2.2, 5.05], "O71": [9.04, 0.99, 5.26], "O72": [10.21, 4.85, 2.09], "O73": [9.87, 6.86, 4.19], "O74": [2.8, 9.53, 8.83], "O75": [7.05, 1.78, 7.45], "O76": [2.47, 1.4, 6.81], "O77": [3.68, 3.2, 3.19], "O78": [5.31, 6.98, 1.72], "O79": [2.21, 10.49, 2.44], "O80": [11.23, 1.38, 9.61], "O81": [0.78, 3.56, 7.61], "O82": [0.45, 10.33, 10.75], "O83": [5.43, 6.63, 7.86], "O84": [3.59, 0.8, 4.32], "O85": [8.13, 3.95, 4.2], "O86": [8.21, 5.77, 0.66], "O87": [6.28, 10.05, 0.96], "O88": [6.06, 6.34, 4.24], "O89": [0.99, 5.96, 0.57], "O90": [4.71, 11.34, 6.86], "O91": [3.79, 1.29, 1.13], "O92": [8.23, 3.04, 1.16], "O93": [2.86, 1.42, 9.79], "O94": [11.26, 6.31, 6.47], "O95": [3.17, 10.48, 11.45], "O96": [10.81, 7.54, 10.97], "O97": [0.94, 8.45, 4.29], "O98": [9.76, 8.92, 5.99], "O99": [7.98, 7.35, 9.24], "O100": [2.65, 7.69, 10.85], "O101": [6.69, 8.86, 6.8], "O102": [10.95, -0.05, 6.99], "O103": [2.56, 10.01, 5.87], "O104": [8.41, 10.8, 7.94], "Sn105": [9.84, 9.94, 7.42]}}, "gap_in_hse06_ev": 5.22, "gap_in_r2scan_ev": 4.06, "levels": [{"charges": "+1/0", "above_valence_edge_in_hse06_ev": 3.76, "below_conduction_edge_in_hse06_ev": 1.46, "above_valence_edge_in_r2scan_ev": 2.88}, {"charges": "0/−1", "above_valence_edge_in_hse06_ev": 3.18, "below_conduction_edge_in_hse06_ev": 2.04, "above_valence_edge_in_r2scan_ev": 2.37}, {"charges": "+1/−1", "above_valence_edge_in_hse06_ev": 3.47, "below_conduction_edge_in_hse06_ev": 1.75, "above_valence_edge_in_r2scan_ev": 2.62}], "vertical_levels": [{"from_charge": "0", "to_charge": "+1", "above_valence_edge_in_hse06_ev": 1.99, "below_conduction_edge_in_hse06_ev": 3.23}, {"from_charge": "0", "to_charge": "−1", "above_valence_edge_in_hse06_ev": 4.81, "below_conduction_edge_in_hse06_ev": 0.4}, {"from_charge": "−1", "to_charge": "0", "above_valence_edge_in_hse06_ev": 0.77, "below_conduction_edge_in_hse06_ev": 4.45}], "u_by_charge_in_hse06_ev": {"0": -0.57}, "states_in_hse06": [{"charge": "+1", "unpaired_electrons": 0, "lowest_of_the_charges_tried_at_fermi_levels": "below 3.47 eV", "formation_energy_in_r2scan_ev": 3.01, "correction_included_in_hse06_ev": 0.24, "bonds_of_the_added_Sn": "O at 1.93, O at 1.95, O at 1.96, O at 2.13, O at 2.21 Å", "other_minima": [{"uncorrected_energy_over_this_in_hse06_ev": 0.23, "unpaired_electrons": 0}], "unpaired_electrons_tried_in_either_method": [0], "starts": {"HSE06": 2, "r²SCAN": 7}, "largest_force_ev_per_angstrom": 0.018, "relaxed_positions_of_atoms_that_moved_over_0.15_angstrom": {"Al4": [10.66, 0.45, 5.48], "Al14": [7.14, 7.41, 7.52], "Al15": [10.54, 9.18, 10.56], "La25": [1.58, 1.43, 3.01], "La29": [6.97, 10.89, 10.24], "La32": [9.87, 5.69, 8.46], "La36": [6.89, 11.33, 5.99], "La37": [7.72, 7.93, 4.55], "O50": [0.78, 0.76, 1.1], "O58": [10.97, 9.15, 8.84], "O59": [0.03, 11.12, 3.99], "O63": [7.97, 6.3, 6.49], "O64": [6.04, 1.52, 3.63], "O65": [4.91, 3.05, 5.85], "O68": [5.69, 5.93, 10.64], "O69": [3.59, 4.7, 8.98], "O74": [2.87, 9.68, 8.88], "O75": [7.03, 1.86, 7.29], "O83": [5.57, 6.76, 7.97], "O98": [9.71, 8.78, 5.94], "O99": [8.41, 7.87, 8.65], "O101": [6.71, 8.86, 6.55], "O102": [10.72, -0.15, 7.12], "O104": [8.07, 10.86, 8.05], "Sn105": [9.43, 9.51, 7.74]}}, {"charge": "0", "unpaired_electrons": 1, "carriers": "on or beside the defect", "formation_energy_in_r2scan_ev": 5.89, "bonds_of_the_added_Sn": "O at 1.99, O at 2.03, O at 2.05, O at 2.14 Å", "atoms_with_most_spin": [{"atom": "Sn105", "spin": 0.4}, {"atom": "O98", "spin": 0.14, "from_the_added_atom_angstrom": 2.0, "bonds": "Al at 1.75, Sn at 2.05, La at 2.52 Å"}, {"atom": "O104", "spin": 0.14, "from_the_added_atom_angstrom": 2.0, "bonds": "Sn at 2.03, La at 2.37, La at 2.46, La at 2.53 Å"}, {"atom": "O58", "spin": 0.13, "from_the_added_atom_angstrom": 2.0, "bonds": "Al at 1.76, Sn at 1.99, La at 2.47 Å"}], "unpaired_electrons_tried_in_either_method": [1], "starts": {"HSE06": 1, "r²SCAN": 18}, "largest_force_ev_per_angstrom": 0.012, "relaxed_positions_of_atoms_that_moved_over_0.15_angstrom": {"La29": [6.99, 10.86, 10.21], "O58": [11.01, 9.17, 8.81], "O64": [5.98, 1.47, 3.56], "O65": [4.93, 3.06, 5.81], "O75": [7.03, 1.92, 7.25], "O98": [9.85, 8.95, 5.64], "O102": [10.79, -0.09, 7.08], "O104": [8.15, 11.01, 8.05], "Sn105": [9.53, 9.6, 7.56]}}, {"charge": "−1", "unpaired_electrons": 0, "carriers": "on or beside the defect", "lowest_of_the_charges_tried_at_fermi_levels": "above 3.47 eV", "formation_energy_in_r2scan_ev": 8.26, "correction_included_in_hse06_ev": -0.06, "bonds_of_the_added_Sn": "O at 1.98, O at 2.05, O at 2.15, La at 3.56 Å", "other_minima": [{"uncorrected_energy_over_this_in_hse06_ev": 0.25, "unpaired_electrons": 0}], "unpaired_electrons_tried_in_either_method": [0, 2], "starts": {"HSE06": 2, "r²SCAN": 19}, "largest_force_ev_per_angstrom": 0.042, "relaxed_positions_of_atoms_that_moved_over_0.15_angstrom": {"Al2": [2.75, 8.49, 4.83], "Al7": [10.97, 7.48, 5.05], "Al15": [10.43, 9.18, 10.57], "Al16": [0.44, 9.7, 3.3], "La29": [7.0, 10.84, 10.22], "La35": [10.28, 0.98, 11.7], "La39": [10.33, 4.35, 4.88], "O52": [4.17, 8.57, 3.77], "O55": [8.81, 9.58, 11.02], "O58": [10.82, 9.24, 8.86], "O59": [0.14, 11.31, 3.96], "O73": [9.81, 6.45, 4.15], "O82": [0.35, 10.46, 10.86], "O85": [8.13, 3.8, 4.2], "O97": [1.19, 8.19, 4.11], "O98": [10.2, 8.91, 4.32], "O104": [8.24, 10.9, 8.12], "Sn105": [9.61, 9.6, 7.34]}}]}